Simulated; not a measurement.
{"step": "Mo(NH2)Cl5* → Mo(HCl)(NH)Cl4*", "face": "β-Mo₂N(001)", "about": "Part of a network of reactions for the thermal atomic layer deposition of Mo2N on itself. The slab was cut from the crystal at rev-vdW-DF2's lattice (a = 4.244, c = 7.987 Å), and is 10.3 Å thick, with its lowest 67% of atoms held and Mo and N outermost. In rev-vdW-DF2 it had the lowest surface energy of 12 endings with the film's own formula, of 8 low-index faces that aren't polar, each in its smallest cell. In rev-vdW-DF2's tests of this slab with Cl, CO and an adatom, a finer k-mesh than the energies' moved an energy of adsorption by up to 0.03 eV (1.3%), a wider cell (where the site was the same) by 0.01 eV (0.4%), and more held layers by 0.01 eV (0.6%), where the percentages are of those energies' mean size. In rev-vdW-DF2 3.5% of the bulk crystal's phonon modes are imaginary, down to 125i cm⁻¹, so it may distort, though this slab didn't. By that functional's static energies this ending would take up more N wherever the film is stable, so a lone fragment here binds to a face that would probably be partly covered. Vibrations are taken on a rigid slab, so by the reduced mass the stretch of a bond to one of its N, other than H's, can be a quarter or more too low. The film is taken to be this form of the crystal, though it may grow in another, or be amorphous.", "method": "Plane-wave PAW DFT in our DFT code. rev-vdW-DF2 made the structures and vibrations, from starts that learned potentials proposed, and r²SCAN+rVV10, optB88-vdW and RPBE are single points on those structures. optB88-vdW is close kin to rev-vdW-DF2, so their agreement shows little, and RPBE has no dispersion, so it binds large fragments too weakly. A star marks what is adsorbed. Each fragment is alone in its cell on a clean face, where a film that grows is crowded and rough. Energies are electronic, with no zero-point energy unless they say so. The slab is Mo72N36, with its lowest 72 atoms held, in a cell of 1.08 nm² by 30 Å, with a dipole correction. Its k-mesh is 2×2 shifted for structures and 3×3 shifted for energies, which are extrapolated from a Gaussian smearing of 0.2 eV. Each energy had a search for lower electronic states. rev-vdW-DF2's also tested for a magnet, and the other methods have spin only where it found one. Wavenumbers are with the slab held still, so by the reduced mass the stretch of a bond to one of its atoms is too low, by up to about half where that atom is much the lighter. Reactants and products are each at their lowest found, and apart, from runs that aren't among those timed here. Atoms count as bonded within 1.22 times the sum of their covalent radii plus 0.1 Å, and hollows of different stacking aren't told apart.", "search": "The learned potential PET-MAD began 36 scans and 80 guesses with the bonds half made, and refined the lowest. Another learned potential climbed from 32 copies of the lowest tops. DFT tried 5 of the lowest paths, and a lower one may exist. Moves between sites and conformers are taken to be faster than the step. One calculator jumped between all these structures, which is the likely cause of any warning on its trajectory's energy.", "known_errors": ["Against 15 barriers of small molecules on Ru, Rh, Ir and NiAl, derived from measurements (three are those of functionals that match molecular beams, one of them RPBE), the mean absolute error was 0.41 eV (46% of the mean size) in rev-vdW-DF2, 0.50 (55%) in r²SCAN+rVV10, 0.35 (39%) in optB88-vdW and 0.16 (18%) in RPBE. On average rev-vdW-DF2 put the 7 from the gas 0.56 eV (77%) too low, the 5 splittings on the surface 0.29 eV (31%) too low and the 3 recombinations 0.28 eV (22%) too high. In rev-vdW-DF2, 29 differences between them of over 0.2 eV (0.87 on average) were 58% off, and 86% had the right sign. So rev-vdW-DF2 missed our pass mark (0.2 eV and 25%, with differences under 50% off and 85% right in sign). RPBE met it. Trends between faces are barely tested. No measured case had a halogen, a precursor or a large ligand, or was on Mo or a silicide.", "In all 26 whole reactions that were checked against tabulated enthalpies (of metal halides, carbonyls and RuO₄), all four methods put the way from the gaseous precursor to the film too far uphill, by a mean 1.6 to 1.9 eV a molecule (47% to 57% of the mean size). Their spread doesn't show this error, and how it's shared among the steps is unknown.", "A random 162 steps were searched again on PET-MAD alone, about three times as hard and from another seed. In rev-vdW-DF2 its top was over 0.1 eV lower (about 14% of a typical barrier) in 24, and that much higher in 11. Only 10 of the lower ones were converged saddles that lead to the products, and those were at most 0.5 eV lower.", "As a test of the program alone, VASP made r²SCAN+rVV10 single points on the same structures for 1099 steps of smaller fragments without spin. Its barriers differed from our DFT code's by a mean 0.004 eV (0.6% of their mean size), and by at most 0.03."], "outcome": "On the lowest proposed path DFT couldn't converge this step's saddle, so the barrier is only an estimate, which may be too high or too low. The top is no stationary point: DFT relaxed it with its reacting coordinates held where PET-MAD's path was highest, and with springs on any other bond within the adsorbate that was about to part. ", "reaction_energy_eV": {"rev-vdW-DF2": 0.58, "r²SCAN+rVV10": 0.61, "optB88-vdW": 0.59, "RPBE": 0.72, "range": "0.14 eV, 22% of their mean size (0.03 eV without RPBE)", "signs": "agree"}, "in_rev-vdW-DF2": {"apart": {"Mo(NH2)Cl5*": "Mo to 1 Mo; Cl to 1 Mo (×3); N to 1 Mo", "Mo(HCl)(NH)Cl4*": "Mo to 1 Mo; Cl to 1 Mo (×3); N to 2 Mo"}, "at_the_top": {"bonds_to_the_slab_Å": {"Mo1–N(s)": [2.18], "Mo1–Mo(s)": [2.75, 2.79, 3.45], "Cl2–Mo(s)": [2.48], "Cl4–Mo(s)": [2.44], "Cl5–Mo(s)": [2.45], "Cl6–Mo(s)": [2.98], "N7–Mo(s)": [2.0]}, "own_bonds_Å": {"Mo1–Cl2": 2.68, "Mo1–Cl3": 2.36, "Mo1–Cl4": 2.47, "Mo1–Cl5": 2.62, "Mo1–Cl6": 2.89, "Mo1–N7": 1.89, "Cl6–H8": 1.29, "N7–H9": 1.03}, "bader_charge_e": -1.31, "bader_charges_e": {"Mo1": 1.59, "Cl2": -0.57, "Cl3": -0.54, "Cl4": -0.53, "Cl5": -0.53, "Cl6": -0.27, "N7": -1.13, "H8": 0.3, "H9": 0.37}, "work_function_eV": {"clean": 4.15, "with_it": 5.03}, "d_band_centre_of_the_bonded_atoms_when_clean_eV": -0.31, "largest_move_of_a_slab_atom_Å": 0.24}}, "notes": ["Past the top further bonds part, to give Mo(NH)Cl3* + HCl* + Cl*, so the path doesn't end at the equation's products, and any backward rate follows only from detailed balance."], "doubts": ["Some of these results are doubtful; see the notes after them."], "notes_on_the_results": {"doubts": ["Mo(NH2)Cl5* has a moment in r²SCAN+rVV10 that differs from rev-vdW-DF2's by over 2 μB, so that energy may include the slab's own magnetism.", "Mo(HCl)(NH)Cl4* has a moment in r²SCAN+rVV10 that differs from rev-vdW-DF2's by over 2 μB, so that energy may include the slab's own magnetism."]}, "run_times": ["a search for a fragment's poses with the learned potential PET-MAD (117 atoms): 1,323 s on 16 vCPUs (AMD EPYC).", "a search for a step's saddles with the learned potential PET-MAD (117 atoms): 6,674 s on 16 vCPUs (Intel Xeon).", "rev-vdW-DF2 search for a saddle and its ends in our DFT code, with the learned potential PET-MAD choosing the steps (117 atoms): 18,607 s on 16 vCPUs (Intel Xeon).", "rev-vdW-DF2 relaxation of a slab in our DFT code (108 atoms): 56 s on 16 vCPUs (AMD EPYC).", "rev-vdW-DF2 single point on a slab in our DFT code, with a search for lower electronic states, 3 runs (108 to 117 atoms): 44 to 733 s each on 16 vCPUs (AMD EPYC, Intel Xeon).", "r²SCAN+rVV10 single point on a slab in our DFT code, with a search for lower electronic states, 2 runs (108 to 117 atoms): 206 to 264 s each on 16 vCPUs (AMD EPYC).", "optB88-vdW single point on a slab in our DFT code, with a search for lower electronic states, 2 runs (108 to 117 atoms): 107 to 112 s each on 16 vCPUs (AMD EPYC, Intel Xeon).", "RPBE single point on a slab in our DFT code, with a search for lower electronic states, 2 runs (108 to 117 atoms): 61 to 221 s each on 16 vCPUs (AMD EPYC, Intel Xeon).", "searches for saddles and their ends with a learned potential, and not DFT (117 atoms): 30 s on one shared H100.", "rev-vdW-DF2 force constants of an adsorbate by finite differences in our DFT code, 2 runs (117 atoms): 661 to 714 s each on 16 vCPUs (AMD EPYC, Intel Xeon)."]}